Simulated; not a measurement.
{"fragment": "O", "formula": "O", "covered_by": "O*, 18 in the cell, or 10.8 a nm²", "face": "Mo(321)", "about": "Part of a network of reactions for the thermal atomic layer deposition of Mo on itself. The slab was cut from the crystal at rev-vdW-DF2's lattice (a = 3.149 Å), and is 8.2 Å thick, with its lowest 45% of atoms held. It has narrow (110) terraces, between close-packed steps. In rev-vdW-DF2's tests of this slab with Cl, CO and an adatom, a finer k-mesh than the energies' moved an energy of adsorption by up to 0.02 eV (0.9%), a wider cell (where the site was the same) by 0.010 eV (0.5%), and more held layers by 0.007 eV (0.4%), where the percentages are of those energies' mean size.", "method": "Plane-wave PAW DFT in our DFT code. rev-vdW-DF2 made the structures and vibrations, from starts that learned potentials proposed, and r²SCAN+rVV10, optB88-vdW and RPBE are single points on those structures. optB88-vdW is close kin to rev-vdW-DF2, so their agreement shows little. RPBE has no dispersion, so it binds large fragments too weakly, to the slab and to each other. A star marks what is adsorbed. Energies are electronic, with no zero-point energy unless they say so. PET-MAD ran with D3 dispersion. The slab is Mo99, with its lowest 45 atoms held, in a cell of 1.67 nm² by 22.5 Å, with a dipole correction. Its k-mesh is 2×2 shifted for structures and 2×2 shifted for energies, which are extrapolated from a Gaussian smearing of 0.2 eV. Each energy had a search for lower electronic states. rev-vdW-DF2's also tested for a magnet, and the other methods have spin only where it found one. In a bond or a structure the slab's atoms are marked (s) and the layer's (l), and z is from the slab's highest atom under the layer alone. Atoms count as bonded within 1.22 times the sum of their covalent radii plus 0.1 Å, and hollows of different stacking aren't told apart. Wavenumbers are with the slab held still, so by the reduced mass the stretch of a bond to one of its atoms is too low, by up to about half where that atom is much the lighter. The layer is held still too, so the stretch of a heavy atom's bond to one of its light atoms can be several times too low. The layer's copies are spectators, and whatever the equation names is added to them. Every structure has that same count, which stay whole on the slab but are arranged anew, and its energy is taken against the layer alone, as its own search arranged it, which needn't be the lowest way. What is added can squeeze the spectators into the rest of a small cell, which can cost more than on a wide face at this coverage. Only a metal atom that is added, bare or in a complex, may bond to spectators, and not if one of its ligands is their like. Any other bond to one counts as another species, and so as another step. Whether such a layer would form, or last at a process's temperature, isn't tested here.", "the_layer_alone_in_rev-vdW-DF2": {"copies_by_their_bonds": {"O to 3 Mo": 18}}, "known_errors": ["Against 9 binding energies of H, O and small molecules on Ru, Rh and Ir, derived from measurements, the mean absolute error was 0.33 eV (29% of the mean size) in rev-vdW-DF2, 0.49 (43%) in r²SCAN+rVV10, 0.33 (29%) in optB88-vdW and 0.29 (25%) in RPBE. In rev-vdW-DF2, all of them were too strong. RPBE's error is mostly that of NH₃ and two alkanes, which it binds too weakly or not at all. In rev-vdW-DF2, 7 differences between them of over 0.2 eV (0.61 on average) were 25% off, and 100% had the right sign. So rev-vdW-DF2 missed our pass mark (0.2 eV and 25%, with differences under 50% off and 85% right in sign). Trends between faces are barely tested. No measured case had a halogen, a precursor or a large ligand, or was on Mo or a compound.", "That check is of clean faces. Among spectators only two values were checked, water's binding among O on Ru and CO's barrier to burning among O on Rh (with 0.44 of a layer, against the measured 0.5), and the mean absolute error was 0.18 eV (20% of the mean size) in rev-vdW-DF2, 0.33 (37%) in r²SCAN+rVV10, 0.18 (21%) in optB88-vdW and 0.27 (30%) in RPBE. These are too few for a pass.", "A lower arrangement may exist. A fragment that is no step's reactant has seldom had such a start.", "Of 161 random states and tops on covered faces, a search twice as long from another seed found one lower by over 0.1 eV for 29 (18%), by 1.12 eV at most, and only a higher one for 25. It found one for 1 of the 2 that had none.", "In 14 random cases with no spin in the narrower cells, VASP's r²SCAN+rVV10 gave the saddles' heights over their two ends within 0.008 eV of this program's on average (1.0% of their mean size), and 0.04 eV at worst."], "search": "The learned potential PET-MAD relaxed 65 starts, and then 32 changes to the lowest. Some were set aside, as it bonded to a spectator (3 starts). Another learned potential relaxed the lowest again. DFT relaxed 4 of the proposed structures.", "reaction": "H2O(g) → O* + H2(g)", "its_energy_eV": {"covered": {"rev-vdW-DF2": -1.19, "r²SCAN+rVV10": -1.28, "optB88-vdW": -1.29, "RPBE": -0.59, "range": "0.70 eV, 64% of their mean size (0.10 eV without RPBE)", "signs": "agree"}, "clean": {"rev-vdW-DF2": -1.82, "r²SCAN+rVV10": -1.94, "optB88-vdW": -1.89, "RPBE": -1.43}}, "rise_from_the_clean_face_eV": {"rev-vdW-DF2": 0.63, "r²SCAN+rVV10": 0.66, "optB88-vdW": 0.6, "RPBE": 0.84, "range": "0.24 eV, 35% of their mean size (0.06 eV without RPBE)", "signs": "agree"}, "in_rev-vdW-DF2": {"bonded": "O to 3 Mo", "bonded_on_the_clean_face": "O to 3 Mo", "bonds_to_the_slab_Å": {"O1–Mo(s)": [2.0, 2.02, 2.09]}, "bader_charge_e": -1.04, "work_function_eV": {"the_layer_alone": 5.27, "with_it": 5.17}, "wavenumbers_cm-1": "378 452 545", "to_the_nearest_spectators_Å": ["O1–O(l) 2.71", "O1–O(l) 2.75", "O1–O(l) 2.75"], "structure_Å": "O1 0.00 0.00 0.29; Mo(s) -0.35 0.39 -1.73; Mo(s) -0.48 -1.91 -0.03; Mo(s) 1.91 -0.56 -0.04; O(l) 1.31 -2.33 0.72; O(l) -2.38 -1.38 0.30; O(l) 2.39 1.35 0.29"}, "notes": ["Some of the clean face's values are from a cell of another width."], "run_times": ["a search for a fragment's layers with the learned potential PET-MAD (139 atoms): 3,742 s on 16 vCPUs (AMD EPYC).", "anneals by molecular dynamics, and relaxations with a learned potential, and not DFT (117 atoms): 138 s on one shared H100.", "relaxations with a learned potential, and not DFT, 2 runs (117 to 118 atoms): 1 s each on one shared H100.", "rev-vdW-DF2 relaxation of a slab in our DFT code, 8 runs (117 to 118 atoms): 170 to 453 s each on 16 vCPUs (AMD EPYC, Intel Xeon).", "rev-vdW-DF2 single point on a slab in our DFT code, with a search for lower electronic states, 4 runs (117 to 118 atoms): 94 to 691 s each on 16 vCPUs (AMD EPYC, Intel Xeon).", "a search for a fragment's poses with the learned potential PET-MAD (100 atoms): 98 s on 16 vCPUs (Intel Xeon).", "a search for a fragment's poses among spectators with the learned potential PET-MAD (118 atoms): 531 s on 16 vCPUs (Intel Xeon).", "r²SCAN+rVV10 single point on a slab in our DFT code, with a search for lower electronic states, 2 runs (117 to 118 atoms): 318 to 425 s each on 16 vCPUs (AMD EPYC, Intel Xeon).", "optB88-vdW single point on a slab in our DFT code, with a search for lower electronic states, 2 runs (117 to 118 atoms): 78 to 82 s each on 16 vCPUs (AMD EPYC, Intel Xeon).", "RPBE single point on a slab in our DFT code, with a search for lower electronic states, 2 runs (117 to 118 atoms): 39 to 72 s each on 16 vCPUs (AMD EPYC, Intel Xeon).", "rev-vdW-DF2 force constants of an adsorbate by finite differences in our DFT code (118 atoms): 314 s on 16 vCPUs (Intel Xeon)."]}